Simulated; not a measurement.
{"film": "organosilicate glass (SiCOH) with two methyl groups to three Si", "guest": "Sn", "charge": "0", "method": "Plane-wave PAW DFT in our DFT code, at Γ, in fixed periodic cells with one added atom of the guest. Many starts were proposed by a learned potential, and r²SCAN found every structure here, with a cutoff of 330 eV, coarse grids and a held total spin. Energies are single points at those structures, with a free spin and the program's search for lower electronic states, in r²SCAN, r²SCAN+rVV10 and PBEsol at 570 eV, and in HSE06 and DD-PBE0 at 510 eV. (The cutoffs are smooth, and the program's warnings quote their upper ends, 10% higher.) Another method may prefer another site, spin or path than r²SCAN's. DD-PBE0 is PBE0 with 1/ε∞ of exact exchange, here 0.48. A full shell with a wide gap was tested for a magnetic state only in r²SCAN. There is no spin–orbit coupling, and no thermal or zero-point term. A cell's highest filled and lowest empty Kohn–Sham levels are given where they lie at the guest, shifted for its images, which can put them outside the gap.", "cells": "The film is modelled by 5 periodic cells, with no surface, which were chosen from 12 for a low energy and a wide gap. Each was built from chosen groups, with no dangling bond, by Wooten, Winer and Weaire's bond switching on our own rough springs, at a chosen 1.45 g/cm³, so its chemistry is assumed, and a deposited film has more defects. The learned potential PET-MAD-S 1.6 then relaxed each, with or without a brief anneal, and kept whichever of 50 or more local disturbances lowered it, and r²SCAN+rVV10 relaxed it to zero stress. This record uses 4 of them.", "check_against_measurements": "This film and charge haven't been checked. In the method's main check, which it missed, singly charged ions' barriers in SiO₂ and As₂Se₃ were about a quarter too low. Six looser comparisons were from 56% too low to 31% too high, and four disputed or doubtful measurements were missed by factors of 2 to 9.", "known_errors": "Cells' barriers scatter by a median 21% of their mean. A missed chain leaves a barrier too high, and a missed site too low. Searched twice as hard from another seed, 11 barriers under 2.8 eV moved by a mean of 7% (37% at worst). Higher ones are usually too high: 11 moved by a mean of 12% (39% at worst), mostly downwards. The RPA, at r²SCAN's structures, differed from 113 full shells' barriers by a mean of 4%, and VASP's r²SCAN from 14 barriers by 1%. In cells four times as large, 9 barriers at charge +1 moved by a mean of 1.4%, and 3 other saddles weren't found again. Real films have rarer and deeper traps, and other defects, than a few small cells do.", "film_alone": {"atoms_in_a_cell": {"Si": 27, "C": 18, "O": 45, "H": 54}, "density_g_per_cm3": 1.6, "r²SCAN_permittivity_at_Γ_as_a_median_of_three_cells": {"static": 3.08, "optical": 2.09}, "gap_at_Γ_eV": {"r²SCAN": 6.3, "r²SCAN+rVV10": 6.16, "PBEsol": 5.66, "HSE06": 7.13, "DD-PBE0": 9.95}}, "definitions": "A cell's barrier is the highest top on the lowest chain of hops found that takes the guest from its lowest site to a site at least 10 Å away, and counts from the lowest site. The search, in r²SCAN, pulled the guest from the low sites in many directions, ran elastic bands between some of them, converged the saddles that mattered, and relaxed to both sides of each. The other methods were run only at the first site and r²SCAN's one or two highest tops, so they can miss their own highest. It's that atom's own barrier, with no field and no other defect. The charge is the whole cell's, and the barrier has no correction for its images. The film's strain energy is that of its atoms as they stand, with the guest taken away, over the untouched film. Its lasting change compares the last site with the first, each emptied and relaxed. Two of the film's atoms count as bonded up to 0.33 Å over their covalent radii's sum, unless both are Si, Ge, B or P and they share two or more N, O or C neighbours. A bond is listed as broken or made only if their distance also changes by over 0.5 Å, and a metal's contacts with metals, Si or Ge aren't listed.", "this_charge's_mean_energy_over_the_stablest_at_mid-gap_eV": {"r²SCAN": 0.0, "HSE06": 0.0}, "mean_barrier_eV": {"r²SCAN": 2.09, "r²SCAN+rVV10": 2.07, "PBEsol": 1.9, "HSE06": 2.16, "DD-PBE0": 2.37}, "methods_spread_percent_of_r²SCAN's": 22, "methods_agree_on_the_cells'_order": true, "rates": {"about": "log₁₀ of the rate a second of such a move, from each method's mean barrier, with an assumed prefactor of 10¹³ a second, no field, and the film and the charge unchanged. An error of 0.2 eV is 1.5 powers of ten at 400 °C.", "100 °C": {"r²SCAN": -15.2, "r²SCAN+rVV10": -15.0, "PBEsol": -12.7, "HSE06": -16.2, "DD-PBE0": -19.0, "r²SCAN's_slowest_and_fastest_cells": [-16.8, -13.2]}, "400 °C": {"r²SCAN": -2.6, "r²SCAN+rVV10": -2.5, "PBEsol": -1.2, "HSE06": -3.2, "DD-PBE0": -4.7, "r²SCAN's_slowest_and_fastest_cells": [-3.5, -1.5]}}, "by_cell": {"cell 1": {"search": "9 paths that a learned potential proposed, 286 pulls (6 of them drawing together atoms of the film that had lost a bond) and 21 bands met 199 sites and 52 converged saddles, in 17,020 force calls, of which the last 4,271 gained little or nothing.", "barrier_eV": {"r²SCAN": 1.94, "r²SCAN+rVV10": 1.92, "PBEsol": 1.76, "HSE06": 1.96, "DD-PBE0": 2.16}, "r²SCAN": {"lowest_site": {"film's_bonds_changed": {"broken": {"C–H": 1}}, "neighbours_Å": "H 1.77, C 2.25, O 2.62", "guest's_Bader_charge_e": 0.93, "cell's_moment_μB": 0, "highest_filled_level": {"over_the_film's_valence_edge_eV": 1.92, "share_on_the_guest": 0.43}, "lowest_empty_level": {"over_the_film's_valence_edge_eV": 4.98, "share_on_the_guest": 0.51}, "film's_strain_energy_eV": 4.85, "atoms_within_3.6_Å_of_the_guest_xyz": "H 1.70 0.03 -0.50; C 0.56 -0.58 2.10; O 0.61 -2.54 0.23; H -0.36 -0.75 2.67; H 1.96 1.80 0.99; H 1.19 0.15 2.60; Si 1.41 -2.10 1.63; H -2.61 -1.24 0.92; H 0.66 2.55 1.95; H -2.35 1.43 -1.88; H 0.38 2.61 -2.22; H 2.05 2.26 -1.74; H 1.27 1.31 -3.01; C 1.65 2.71 1.52; H -2.33 2.60 0.86"}, "highest_top": {"distance_from_the_lowest_site_Å": 0.4, "film's_bonds_changed_since_then": "none", "neighbours_Å": "H 1.85", "guest's_Bader_charge_e": 0.47, "cell's_moment_μB": 0, "highest_filled_level": {"over_the_film's_valence_edge_eV": 3.66, "share_on_the_guest": 0.38}, "lowest_empty_level": {"over_the_film's_valence_edge_eV": 4.95, "share_on_the_guest": 0.51}, "film's_strain_energy_eV": 1.8, "atoms_within_3.6_Å_of_the_guest_xyz": "H -0.87 -0.10 1.63; C 0.24 -0.64 2.46; O 0.25 -2.59 0.50; H 1.60 1.75 1.27; H 0.89 0.12 2.88; Si 1.09 -2.13 1.87; H 1.75 2.21 -1.54; H 0.99 1.27 -2.83; H 0.08 2.56 -2.03; H -0.57 -0.87 3.16; H -2.88 -1.31 1.13; H 0.31 2.52 2.23; H -2.62 1.38 -1.63; C 1.07 2.27 -2.39; C 1.30 2.67 1.80; O 2.65 -1.88 1.48"}, "hops": [{"top_eV": 0.98, "top_is": "the highest point of a pull or a band, as no saddle converged", "neighbours_at_the_top_Å": "H 1.78, C 2.19", "next_site_eV": 0.28, "neighbours_there_Å": "H 1.79, C 2.23", "guest_moves_Å": 4.1, "film's_largest_move_Å": 5.2}, {"top_eV": 0.82, "top_is": "the highest point of a pull or a band, as no saddle converged", "neighbours_at_the_top_Å": "H 1.81, C 2.35, O 2.54", "next_site_eV": 0.3, "neighbours_there_Å": "H 1.77, C 2.21", "guest_moves_Å": 0.8, "film's_largest_move_Å": 2.7, "lesser_sites_passed": 1}, {"top_eV": 0.66, "neighbours_at_the_top_Å": "H 1.78, C 2.17", "next_site_eV": 0.22, "neighbours_there_Å": "H 1.79, C 2.25", "guest_moves_Å": 3.8, "film's_largest_move_Å": 4.9, "lesser_sites_passed": 1}, {"top_eV": 1.94, "neighbours_at_the_top_Å": "H 1.85", "next_site_eV": 0.91, "neighbours_there_Å": "O 2.60", "guest_moves_Å": 1.7, "film's_largest_move_Å": 2.0, "lesser_sites_passed": 1}, {"top_eV": 1.1, "top_is": "the highest point of a pull or a band, as no saddle converged", "neighbours_at_the_top_Å": "none (the nearest is H at 2.59)", "next_site_eV": 1.24, "neighbours_there_Å": "O 2.54", "guest_moves_Å": 5.1, "film's_largest_move_Å": 1.9, "lesser_sites_passed": 4}, {"top_eV": 1.86, "neighbours_at_the_top_Å": "H 2.20, H 2.23", "next_site_eV": 1.12, "neighbours_there_Å": "none (the nearest is H at 2.57)", "guest_moves_Å": 7.5, "film's_largest_move_Å": 1.1, "lesser_sites_passed": 7}], "film's_bonds_changed_at_the_end": {"made": {"C–H": 1}}, "lasting_change_in_the_film_eV": 0.0}}, "cell 2": {"search": "7 paths that a learned potential proposed, 142 pulls (5 of them drawing together atoms of the film that had lost a bond) and 11 bands met 121 sites and 24 converged saddles, in 8,832 force calls, of which the last 3,834 gained little or nothing.", "barrier_eV": {"r²SCAN": 2.11, "r²SCAN+rVV10": 2.09, "PBEsol": 1.93, "HSE06": 2.14, "DD-PBE0": 2.3}, "r²SCAN": {"lowest_site": {"film's_bonds_changed": {"broken": {"C–H": 1}}, "neighbours_Å": "H 1.79, C 2.25, O 2.62", "guest's_Bader_charge_e": 0.95, "cell's_moment_μB": 0, "highest_filled_level": {"over_the_film's_valence_edge_eV": 2.44, "share_on_the_guest": 0.49}, "lowest_empty_level": {"over_the_film's_valence_edge_eV": 5.77, "share_on_the_guest": 0.47}, "film's_strain_energy_eV": 4.88, "atoms_within_3.6_Å_of_the_guest_xyz": "H -1.47 -0.79 -0.64; C 1.15 -0.59 -1.84; O -1.11 2.07 -1.16; H 0.77 -1.57 -2.11; H 2.19 -0.69 -1.52; H 0.73 -2.34 1.62; H -0.36 -3.29 0.59; O -0.02 3.28 0.86; Si 1.05 0.57 -3.24; H -1.34 -0.84 3.11; C 0.62 -3.27 1.06; H 1.39 -3.28 0.29"}, "highest_top": {"distance_from_the_lowest_site_Å": 0.3, "film's_bonds_changed_since_then": "none", "neighbours_Å": "H 1.86, O 2.64", "guest's_Bader_charge_e": 0.43, "cell's_moment_μB": 0, "highest_filled_level": {"over_the_film's_valence_edge_eV": 4.27, "share_on_the_guest": 0.44}, "lowest_empty_level": {"over_the_film's_valence_edge_eV": 5.67, "share_on_the_guest": 0.48}, "film's_strain_energy_eV": 1.55, "atoms_within_3.6_Å_of_the_guest_xyz": "H -0.03 -0.91 -1.62; C 1.29 -0.76 -2.17; O -0.91 2.11 -1.29; H 2.20 -0.83 -1.58; H 1.16 -2.31 1.47; H -0.09 -3.15 0.54; H -1.14 -0.84 2.96; H 1.12 -1.74 -2.63; O 0.17 3.32 0.74; C 0.92 -3.23 0.94; H -3.27 1.31 -0.16; H -2.76 -0.15 -2.25"}, "hops": [{"top_eV": 2.11, "neighbours_at_the_top_Å": "H 1.86, O 2.64", "next_site_eV": 1.19, "neighbours_there_Å": "none (the nearest is O at 2.78)", "guest_moves_Å": 2.3, "film's_largest_move_Å": 2.1, "lesser_sites_passed": 1}, {"top_eV": 1.39, "top_is": "the highest point of a pull or a band, as no saddle converged", "neighbours_at_the_top_Å": "O 2.58", "next_site_eV": 1.32, "neighbours_there_Å": "O 2.64", "guest_moves_Å": 2.1, "film's_largest_move_Å": 1.0, "lesser_sites_passed": 2}, {"top_eV": 1.05, "neighbours_at_the_top_Å": "O 2.59", "next_site_eV": 1.26, "neighbours_there_Å": "none (the nearest is O at 2.65)", "guest_moves_Å": 3.4, "film's_largest_move_Å": 1.2, "lesser_sites_passed": 1}, {"top_eV": 1.21, "neighbours_at_the_top_Å": "none (the nearest is H at 2.38)", "next_site_eV": 1.24, "neighbours_there_Å": "none (the nearest is H at 2.58)", "guest_moves_Å": 4.7, "film's_largest_move_Å": 0.7, "lesser_sites_passed": 2}], "film's_bonds_changed_at_the_end": {"made": {"C–H": 1}}, "lasting_change_in_the_film_eV": 0.0}}, "cell 3": {"search": "10 paths that a learned potential proposed, 278 pulls (13 of them drawing together atoms of the film that had lost a bond) and 15 bands met 206 sites and 51 converged saddles, in 15,309 force calls, of which the last 4,245 gained little or nothing.", "barrier_eV": {"r²SCAN": 2.12, "r²SCAN+rVV10": 2.07, "PBEsol": 1.89, "HSE06": 2.2, "DD-PBE0": 2.35}, "r²SCAN": {"lowest_site": {"film's_bonds_changed": {"broken": {"C–H": 1}}, "neighbours_Å": "H 1.78, C 2.25, O 2.46", "guest's_Bader_charge_e": 0.91, "cell's_moment_μB": 0, "highest_filled_level": {"over_the_film's_valence_edge_eV": 2.01, "share_on_the_guest": 0.48}, "lowest_empty_level": {"over_the_film's_valence_edge_eV": 5.18, "share_on_the_guest": 0.5}, "film's_strain_energy_eV": 4.85, "atoms_within_3.6_Å_of_the_guest_xyz": "H -1.59 0.54 0.59; C 0.96 1.84 0.88; O -0.20 1.88 -1.57; H 0.53 2.08 1.85; H 2.04 1.75 0.97; Si 0.48 2.96 -0.45; H -0.91 0.52 2.94; H 2.76 -0.42 1.86; H 3.08 -0.81 -1.22"}, "highest_top": {"distance_from_the_lowest_site_Å": 3.4, "film's_bonds_changed_since_then": {"made": {"C–H": 1}}, "neighbours_Å": "H 1.85", "guest's_Bader_charge_e": 0.45, "cell's_moment_μB": 0, "highest_filled_level": {"over_the_film's_valence_edge_eV": 3.95, "share_on_the_guest": 0.44}, "lowest_empty_level": {"over_the_film's_valence_edge_eV": 5.17, "share_on_the_guest": 0.54}, "film's_strain_energy_eV": 1.77, "atoms_within_3.6_Å_of_the_guest_xyz": "H -0.21 0.72 1.69; C -0.93 -0.37 2.33; O -2.26 1.34 -0.67; H -0.15 -1.08 2.63; O -0.68 1.26 -2.76; O 1.53 -0.12 -2.84; H 1.38 -2.93 0.71; H -1.06 0.36 3.13; Si -2.48 -1.25 1.92; O -3.40 -0.47 0.81; Si -2.10 1.80 -2.24"}, "hops": [{"top_eV": 2.05, "neighbours_at_the_top_Å": "H 1.85, O 2.48", "next_site_eV": 1.11, "neighbours_there_Å": "O 2.61", "guest_moves_Å": 1.6, "film's_largest_move_Å": 2.0, "lesser_sites_passed": 1}, {"top_eV": 2.12, "neighbours_at_the_top_Å": "H 1.85", "next_site_eV": 0.19, "neighbours_there_Å": "H 1.78, C 2.23, O 2.63", "guest_moves_Å": 2.9, "film's_largest_move_Å": 2.2, "lesser_sites_passed": 3}, {"top_eV": 2.12, "neighbours_at_the_top_Å": "H 1.85", "next_site_eV": 1.13, "neighbours_there_Å": "O 2.62", "guest_moves_Å": 2.9, "film's_largest_move_Å": 2.2, "lesser_sites_passed": 2}, {"top_eV": 1.24, "neighbours_at_the_top_Å": "none (the nearest is H at 2.39)", "next_site_eV": 1.39, "neighbours_there_Å": "O 2.48", "guest_moves_Å": 6.9, "film's_largest_move_Å": 2.2, "lesser_sites_passed": 7}, {"top_eV": 1.35, "neighbours_at_the_top_Å": "none (the nearest is H at 2.44)", "next_site_eV": 0.75, "neighbours_there_Å": "O 2.58", "guest_moves_Å": 4.6, "film's_largest_move_Å": 2.1, "lesser_sites_passed": 3}], "film's_bonds_changed_at_the_end": {"made": {"C–H": 1}}, "lasting_change_in_the_film_eV": 0.06}}, "cell 4": {"search": "9 paths that a learned potential proposed, 161 pulls (5 of them drawing together atoms of the film that had lost a bond) and 31 bands met 155 sites and 25 converged saddles, in 11,503 force calls, of which the last 3,862 gained little or nothing.", "barrier_eV": {"r²SCAN": 2.21, "r²SCAN+rVV10": 2.19, "PBEsol": 2.04, "HSE06": 2.34, "DD-PBE0": 2.65}, "r²SCAN": {"lowest_site": {"film's_bonds_changed": {"broken": {"C–H": 2}}, "neighbours_Å": "H 1.71, H 1.72, C 2.15, C 2.16", "guest's_Bader_charge_e": 1.51, "cell's_moment_μB": 0, "highest_filled_level": {"over_the_film's_valence_edge_eV": 0.39, "share_on_the_guest": 0.12}, "film's_strain_energy_eV": 9.72, "atoms_within_3.6_Å_of_the_guest_xyz": "H 0.36 1.65 0.29; H -1.71 -0.19 -0.09; C 0.73 -1.24 1.60; C 0.88 -0.66 -1.85; H 0.96 -2.20 1.14; H -0.12 -1.42 2.26; H 1.02 0.23 -2.47; H 0.16 -1.31 -2.36; H -1.67 2.36 -1.59; Si 2.50 -1.49 -1.64; Si 2.18 -0.72 2.60; H -1.91 0.11 2.96; O 3.46 -0.64 -0.64"}, "highest_top": {"distance_from_the_lowest_site_Å": 0.4, "film's_bonds_changed_since_then": "none", "neighbours_Å": "H 1.71, H 1.72, C 2.17", "guest's_Bader_charge_e": 1.08, "cell's_moment_μB": 0, "highest_filled_level": {"over_the_film's_valence_edge_eV": 2.26, "share_on_the_guest": 0.28}, "lowest_empty_level": {"over_the_film's_valence_edge_eV": 5.22, "share_on_the_guest": 0.22}, "film's_strain_energy_eV": 8.01, "atoms_within_3.6_Å_of_the_guest_xyz": "H 0.82 0.46 1.43; H -1.39 -1.00 0.22; C 1.12 -0.76 -1.69; C 1.13 -1.26 1.83; H 1.27 0.10 -2.34; H 0.46 -1.46 -2.21; H 1.41 -2.08 1.17; H 0.25 -1.54 2.41; H -1.46 2.38 -1.49; Si 2.75 -1.53 -1.38; H -0.95 1.63 -3.01; H -1.56 0.05 3.21"}, "hops": [{"top_eV": 2.21, "neighbours_at_the_top_Å": "H 1.71, H 1.72, C 2.17", "next_site_eV": 0.3, "neighbours_there_Å": "H 1.78, C 2.22", "guest_moves_Å": 1.1, "film's_largest_move_Å": 2.2, "lesser_sites_passed": 1}, {"top_eV": 1.74, "neighbours_at_the_top_Å": "H 1.94, H 1.95, C 2.23", "next_site_eV": 0.66, "neighbours_there_Å": "C 2.22, C 2.24", "guest_moves_Å": 2.1, "film's_largest_move_Å": 3.7, "lesser_sites_passed": 1}, {"top_eV": 1.79, "neighbours_at_the_top_Å": "H 1.94, H 1.94, C 2.22", "next_site_eV": 0.24, "neighbours_there_Å": "H 1.78, C 2.22, O 2.55", "guest_moves_Å": 1.8, "film's_largest_move_Å": 3.7}, {"top_eV": 2.19, "neighbours_at_the_top_Å": "H 1.83, O 2.59", "next_site_eV": 1.35, "neighbours_there_Å": "O 2.64", "guest_moves_Å": 0.7, "film's_largest_move_Å": 2.1}, {"top_eV": 1.65, "neighbours_at_the_top_Å": "none (the nearest is H at 2.43)", "next_site_eV": 1.04, "neighbours_there_Å": "none (the nearest is O at 2.70)", "guest_moves_Å": 5.2, "film's_largest_move_Å": 0.6, "lesser_sites_passed": 2}, {"top_eV": 1.05, "top_is": "a site with next to no barrier beside it", "neighbours_at_the_top_Å": "none (the nearest is H at 2.46)", "next_site_eV": 1.05, "neighbours_there_Å": "none (the nearest is H at 2.46)", "guest_moves_Å": 3.5, "film's_largest_move_Å": 0.8, "lesser_sites_passed": 1}], "film's_bonds_changed_at_the_end": {"made": {"C–H": 2}}, "lasting_change_in_the_film_eV": -1.21}}}, "run_times": ["further relaxations at one charge, in r²SCAN at the searches' cutoff, in our DFT code, 4 runs (145 atoms): 1,719 to 2,099 s each on 8 vCPUs (AMD EPYC).", "a stretch of the search for hops, in r²SCAN at the searches' cutoff, in our DFT code, 12 runs (145 atoms): 1,522 to 8,305 s each on 8 vCPUs (AMD EPYC, Intel Xeon).", "searches for saddles and their ends with a learned potential, and not DFT, 8 runs (145 atoms): 628 to 1,162 s each on one shared H100.", "saddles from proposed paths, in r²SCAN at the searches' cutoff, in our DFT code, 4 runs (145 atoms): 6,894 to 8,230 s each on 8 vCPUs (AMD EPYC, Intel Xeon).", "a stretch of the search for hops, in r²SCAN at the searches' cutoff, in our DFT code, 5 runs (145 atoms): 3,665 to 7,318 s each on 16 vCPUs (AMD EPYC, Intel Xeon).", "bands that could complete a lower chain, in r²SCAN at the searches' cutoff, in our DFT code, 2 runs (145 atoms): 27 to 54 s each on one H100.", "a stretch of the search for hops, in r²SCAN at the searches' cutoff, in our DFT code (145 atoms): 500 s on one H100.", "single points in r²SCAN, with the search for lower states, in our DFT code, 14 runs (144 to 145 atoms): 64 to 2,591 s each on 8 vCPUs (AMD EPYC, AMD EPYC 9755, Intel Xeon).", "single points in r²SCAN, then r²SCAN+rVV10, then PBEsol, with the search for lower states, in our DFT code, 11 runs (145 atoms): 101 to 1,018 s each on 8 vCPUs (AMD EPYC, Intel Xeon, Intel Xeon 6975P-C).", "single points in HSE06, then DD-PBE0, with the search for lower states, in our DFT code, 3 runs (145 atoms): 735 to 1,206 s each on 16 vCPUs (Intel Xeon, Intel Xeon 6975P-C).", "single points in HSE06, then DD-PBE0, with the search for lower states, in our DFT code, 8 runs (145 atoms): 31 to 68 s each on one H100.", "relaxations of the film with the guest taken out, in r²SCAN at the searches' cutoff, in our DFT code, 4 runs (144 atoms): 242 to 791 s each on 4 vCPUs (AMD EPYC 9755, Intel Xeon)."]}